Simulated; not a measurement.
{"formula": "C20H20MnN6O10", "space_group": "P-1", "property": "band gap", "method": {"name": "HSE06, without phonons or spin–orbit coupling", "program": "dft", "known_error": "In our tests on eight chalcogenides of divalent manganese, HSE06 missed the measured gap by 0.3 eV on average, and was about 1 eV too narrow in the one oxide."}, "notes": ["HSE06 can hold up moments and open a false gap in a compound that is really a metal, as many with one d electron or a mixed valence are.", "Coordinates of k are in the reciprocal axes of the conventional cell.", "The remaining notes are on the crystal's structure and ground state.", "r²SCAN+rVV10 can choose the wrong magnetic order, or give one to a crystal that really has none."], "caution": "The crystal's structure or ground state is in some doubt; see the notes after the results.", "values": {"band_gap_eV": 1.78, "gap_type": "direct", "valence_top_at": "zone-boundary point k = (0.5, 0.5, 0.5)", "conduction_bottom_at": "zone-boundary point k = (0.5, 0.5, 0.5)", "least_direct_gap_eV": 1.78}, "structure": {"cell": {"a": 5.624, "b": 7.702, "c": 12.512, "alpha": 81.35, "beta": 91.63, "gamma": 88.82}, "sites": [["Mn", "1a", 0, 0, 0], ["C", "2i", 0.0593, 0.613, 0.1294], ["C", "2i", 0.1767, 1.004, 0.235], ["C", "2i", 0.2149, 0.8918, 0.4312], ["C", "2i", 0.2892, 0.5076, 0.8832], ["C", "2i", 0.2987, 0.3403, 0.9381], ["C", "2i", 0.3112, 0.8982, 0.3292], ["C", "2i", 0.3323, 0.8051, 0.523], ["C", "2i", 0.3535, 0.2803, 0.5908], ["C", "2i", 0.4506, 0.2772, 0.49], ["C", "2i", 0.4745, 0.1914, 0.6817], ["O", "2i", 0.0021, 0.9078, 0.7442], ["O", "2i", 0.1332, 0.443, 0.4055], ["O", "2i", 0.2492, 0.9974, 0.1403], ["O", "2i", 0.2993, 0.9094, 0.9102], ["O", "2i", 0.3936, 0.3427, 0.3046], ["N", "2i", 0.0616, 0.5345, 0.8413], ["N", "2i", 0.0794, 0.266, 0.9299], ["N", "2i", 0.3168, 0.3608, 0.3934], ["H", "2i", -0.004, 0.648, 0.7972], ["H", "2i", 0.0449, 0.9576, 0.4354], ["H", "2i", 0.2431, 0.6276, 0.1524], ["H", "2i", 0.1863, 0.3497, 0.5968], ["H", "2i", 0.212, 0.9012, 0.8414], ["H", "2i", 0.2603, 0.8024, 0.6026], ["H", "2i", 0.4195, 0.6079, 0.871], ["H", "2i", 0.4467, 0.2692, 0.9822], ["H", "2i", 0.4527, 0.9623, 0.8915], ["H", "2i", 0.4012, 0.1919, 0.7608]], "relaxed_in": "r²SCAN+rVV10", "starting_structure": "a measured one from the Crystallography Open Database"}, "ground_state": {"method": "r²SCAN+rVV10", "program": "dft", "energy_above_hull_meV_per_atom": 298, "band_gap_eV": 0.28, "magnetic_order": "ferromagnetic", "kind_of_order_is_decided_in_this_method": false}, "notes_on_the_results": {"notes": ["Both edges belong to the majority spin.", "The valence bands are as high at the zone-boundary point k = (0.5, 0, 0), to within 0.01 eV.", "The conduction bands are as low at the zone-boundary point k = (0.5, 0.5, 0), to within 0.01 eV.", "The remaining notes are on the crystal's structure and ground state.", "Its volume ends 7% smaller than in the measured structure from which it began. The calculation leaves out thermal and zero-point expansion.", "The magnetic order is undecided, since the lowest states are too close to rank with confidence."]}, "run_times": {"this_property": ["HSE06 single point with band energies (57 atoms, 18 k-points, bands at 6 k-points, spin-polarised): 72 s on 32 vCPUs (Intel Xeon)."]}}